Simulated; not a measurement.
{"formula": "Nb5W4Rh", "space_group": "P4/mmm", "property": "orbital make-up of the electronic states", "method": {"name": "r²SCAN, with Löwdin's projections of the states", "program": "our DFT code", "known_error": "In our tests on 61 crystals, our DFT code and VASP agreed within 0.05 eV on a centre and 1 point on a share nine times in ten, but another choice of orbitals often changes a share by 10 to 60% of itself, and typically moves a centre by 0.1 eV, or by 0.3 for an early metal's d and 0.7 for a metal's p."}, "notes": ["Our DFT code projects the states on free atoms' orbitals, made orthogonal by Löwdin's method, and our own script averages over energy, so counts and shares are approximate.", "A shell's centre is the mean energy of the middle 80% of its filled states, over all its element's atoms, and its marks are the means around their 10% and 90% points. Its count includes its share of the bonds, so a formally empty shell has one too.", "Energies are from the Fermi level, and states are counted down to −12 eV, or −17 for Nb 4d and W 5d. A shell may have gaps between its marks, so its centre is a mean and needn't be a level. Weight in a distant band can pull a mark far out, and the centre too.", "Densities of states are of both spins, and are converged to about 5%, except beside narrow peaks and in dips. Those at the Fermi level are averaged over about 0.1 eV, so beside a steep edge they take in its tail.", "The rest of the states lies in shells that aren't named, such as most elements' outer s, or in no orbital, as between the atoms. Most metals' empty p shells aren't projected on, so their neighbours' counts and shares take in part of that weight.", "These states are calculated without spin–orbit coupling, which would split W 5d."], "values": {"filled_shells": {"Nb 4d": {"electrons_per_atom": 4.2, "centre_eV": -2.47, "lower_mark_eV": -4.6, "upper_mark_eV": -0.7}, "W 5d": {"electrons_per_atom": 4.9, "centre_eV": -2.19, "lower_mark_eV": -4.1, "upper_mark_eV": -0.7}, "Rh 4d": {"electrons_per_atom": 8.2, "centre_eV": -3.42, "lower_mark_eV": -4.8, "upper_mark_eV": -1.3}}, "states_at_the_fermi_level_per_eV_per_atom": 0.57, "mean_states_per_eV_per_atom_in_ranges_from_the_fermi_level": {"−1.5 to 0 eV": 1.02, "−0.3 to 0 eV": 0.57, "0 to 0.3 eV": 0.68, "0 to 1.5 eV": 0.66}, "shares_at_the_fermi_level_percent": {"Nb 4d": 39, "W 5d": 35, "Rh 4d": 10, "the rest": 16}, "states_at_the_fermi_level_per_eV_per_atom_of_its_element": {"Nb 4d": 0.44, "W 5d": 0.49, "Rh 4d": 0.58}}, "structure": {"cell": {"a": 3.228, "c": 16.021}, "sites": [["Nb", "1a", 0, 0, 0], ["Nb", "2g", 0, 0, 0.2023], ["Nb", "2g", 0, 0, 0.4003], ["W", "2h", 0.5, 0.5, 0.1003], ["W", "2h", 0.5, 0.5, 0.3033], ["Rh", "1d", 0.5, 0.5, 0.5]], "relaxed_in": "r²SCAN", "starting_structure": "a calculated one from the Alexandria database"}, "ground_state": {"method": "r²SCAN", "program": "our DFT code", "energy_above_hull_meV_per_atom": 54, "magnetic_order": "none"}, "notes_on_the_results": {"notes": ["Within 1.5 eV of the Fermi level the density of states, per eV and atom and averaged over about 0.1 eV, is highest (1.37) at −1.15 eV. It stays above half of that from −2.73 to −0.33 eV, which reaches beyond those 1.5 eV. Within 1.5 eV of the Fermi level it is lowest (0.42) at +1.10 eV."]}, "run_times": {"this_property": ["Our DFT code, r²SCAN single point with density of states (10 atoms, 363 k-points, 1,600-point k-mesh for the density of states): 18 s on 16 vCPUs (AMD EPYC)."]}}